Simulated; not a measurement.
{"formula": "La2Ir3PdGe4", "space_group": "P-4m2", "property": "orbital make-up of the electronic states", "method": {"name": "r²SCAN, with Löwdin's projections of the states", "program": "our DFT code", "known_error": "In our tests on 61 crystals, our DFT code and VASP agreed within 0.05 eV on a centre and 1 point on a share nine times in ten, but another choice of orbitals often changes a share by 10 to 60% of itself, and typically moves a centre by 0.1 eV, or by 0.3 for an early metal's d and 0.7 for a metal's p."}, "notes": ["Our DFT code projects the states on free atoms' orbitals, made orthogonal by Löwdin's method, and our own script averages over energy, so counts and shares are approximate.", "A shell's centre is the mean energy of the middle 80% of its filled states, over all its element's atoms, and its marks are the means around their 10% and 90% points. Its count includes its share of the bonds, so a formally empty shell has one too.", "Energies are from the Fermi level, and states are counted down to −12 eV, or −17 for La 5d, Ge 4s and Ge 4p. A shell may have gaps between its marks, so its centre is a mean and needn't be a level. Weight in a distant band can pull a mark far out, and the centre too.", "Densities of states are of both spins, and are converged to about 5%, except beside narrow peaks and in dips. Those at the Fermi level are averaged over about 0.1 eV, so beside a steep edge they take in its tail.", "The rest of the states lies in shells that aren't named, such as most elements' outer s, or in no orbital, as between the atoms. Most metals' empty p shells aren't projected on, so their neighbours' counts and shares take in part of that weight.", "The d shell of La is wide enough to take in part of the neighbours' states, so its weight in the filled states and at the Fermi level can be too high.", "The f shell of La is empty in the free atom, so its count is mixed in from other states, and its weight in the filled states and at the Fermi level depends much on the projection.", "These states are calculated without spin–orbit coupling, which would split Ir 5d."], "structure": {"cell": {"a": 4.335, "c": 10.079}, "sites": [["La", "2g", 0, 0.5, 0.2584], ["Ir", "1a", 0, 0, 0], ["Ir", "2g", 0, 0.5, 0.6252], ["Pd", "1b", 0.5, 0.5, 0], ["Ge", "1c", 0.5, 0.5, 0.5], ["Ge", "1d", 0, 0, 0.5], ["Ge", "2g", 0, 0.5, 0.8689]], "relaxed_in": "r²SCAN", "starting_structure": "a calculated one from the Alexandria database"}, "values": {"filled_shells": {"La 5d": {"electrons_per_atom": 2.1, "centre_eV": -2.8, "lower_mark_eV": -8.3, "upper_mark_eV": -0.3}, "La 4f": {"electrons_per_atom": 0.2, "centre_eV": -1.97, "lower_mark_eV": -5.3, "upper_mark_eV": -0.2}, "Ir 5d": {"electrons_per_atom": 8.1, "centre_eV": -2.87, "lower_mark_eV": -5.1, "upper_mark_eV": -1.1}, "Pd 4d": {"electrons_per_atom": 9.2, "centre_eV": -3.7, "lower_mark_eV": -5.2, "upper_mark_eV": -2.1}, "Ge 4s": {"electrons_per_atom": 1.4, "centre_eV": -9.21, "lower_mark_eV": -10.7, "upper_mark_eV": -3.9}, "Ge 4p": {"electrons_per_atom": 2.8, "centre_eV": -3.71, "lower_mark_eV": -6.7, "upper_mark_eV": -0.6}}, "states_at_the_fermi_level_per_eV_per_atom": 0.61, "mean_states_per_eV_per_atom_in_ranges_from_the_fermi_level": {"−1.5 to 0 eV": 0.55, "−0.3 to 0 eV": 0.68, "0 to 0.3 eV": 0.52, "0 to 1.5 eV": 0.44}, "shares_at_the_fermi_level_percent": {"Ir 5d": 32, "Ge 4p": 26, "La 5d": 22, "Pd 4d": 8, "La 4f": 2, "Ge 4s": 2, "the rest": 7}, "states_at_the_fermi_level_per_eV_per_atom_of_its_element": {"La 5d": 0.67, "La 4f": 0.075, "Ir 5d": 0.65, "Pd 4d": 0.5, "Ge 4s": 0.036, "Ge 4p": 0.39}}, "ground_state": {"method": "r²SCAN", "program": "our DFT code", "energy_above_hull_meV_per_atom": 19, "magnetic_order": "none"}, "notes_on_the_results": {"notes": ["Within 1.5 eV of the Fermi level the density of states, per eV and atom and averaged over about 0.1 eV, is highest (0.73) at −0.20 eV. It stays above half of that from −1.33 to +0.93 eV. Within 1.5 eV of the Fermi level it is lowest (0.28) at the upper end of that range."]}, "run_times": {"this_property": ["Our DFT code, r²SCAN single point with density of states (10 atoms, 256 k-points, 1,575-point k-mesh for the density of states): 32 s on 16 vCPUs (AMD EPYC)."]}}